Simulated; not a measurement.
{"formula": "Co2TeO3", "space_group": "C2/c", "property": "electric field gradients and quadrupole couplings", "method": {"name": "r²SCAN+U (U = 2.3 eV on Co)", "program": "dft", "known_error": "In our tests on 74 crystals, none a known magnet or with a U, 83 quadrupole couplings lay typically 10% from the measured ones, but small ones can be far off, and in four salts with nearly degenerate d orbitals Fe's Mössbauer splittings were mostly 1.6 to 3 times too large."}, "notes": ["The gradients are for atoms at rest. Vzz is the tensor's principal value of largest size. A coupling is the size of eQVzz/h, for the isotope's tabulated quadrupole moment Q (Stone, IAEA, INDC(NDS)-0833, 2021). A site's number counts its element's sites in the structure's order.", "Spin–orbit coupling is left out, which can move the gradients at and beside Te. In our tests it moved some heavy elements' by next to nothing, and Bi's in Bi₂Se₃ by over half.", "The gradients are those of the magnetic state, whose order, uneven filling of the orbitals or slight distortion can give a site a gradient or an asymmetry that the structure's symmetry forbids. Where it makes a site's atoms differ, the largest is given. An NQR line leaves out the hyperfine field of that order, which would split it.", "The remaining notes are on the crystal's structure and ground state.", "In our tests on oxides, the gap in r²SCAN with a U missed measured ones by 0.5 eV on average, and was about as often too wide as too narrow.", "r²SCAN+U can choose the wrong magnetic order, or give one to a crystal that really has none."], "caution": "Some of these results are doubtful; see the notes after them.", "values": {"sites": {"Co": {"Vzz_1e21_V_per_m2": 5.82, "asymmetry": 0.94, "Vzz_axis": "at 67° to its shortest bond (to O)", "isotope": "59Co", "quadrupole_coupling_size_MHz": 59.1, "highest_NQR_line_MHz": 11.5}, "Te": {"Vzz_1e21_V_per_m2": -115, "asymmetry": 0.41}, "O1": {"Vzz_1e21_V_per_m2": 11.3, "asymmetry": 0.71, "isotope": "17O", "quadrupole_coupling_size_MHz": 7.01, "highest_NQR_line_MHz": 1.95}, "O2": {"Vzz_1e21_V_per_m2": 4.98, "asymmetry": 0.82, "isotope": "17O", "quadrupole_coupling_size_MHz": 3.08, "highest_NQR_line_MHz": 0.839}}}, "structure": {"cell": {"a": 10.802, "b": 5.544, "c": 6.579, "beta": 121.24}, "sites": [["Co", "8f", 0.1817, 0.1299, 0.2776], ["Te", "4e", 0, 0.5805, 0.25], ["O", "4e", 0, 0.2216, 0.25], ["O", "8f", 0.2251, 0.4896, 0.3792]], "relaxed_in": "r²SCAN+U (U = 2.3 eV on Co)", "starting_structure": "a calculated one from the Alexandria database"}, "ground_state": {"method": "r²SCAN+U", "program": "dft", "energy_above_hull_meV_per_atom": 250, "magnetic_order": "antiferromagnetic"}, "notes_on_the_results": {"notes": ["By Löwdin's projections, Co's d orbitals hold 7.28 electrons, and dxy + dx²−y² − (dxz + dyz)/2 − dz² is +0.12, with z along the axis of Vzz. These counts move charge from anions to cations, so they compare only between sites with like neighbours, and to about 0.03 electron. A positive imbalance makes Vzz more positive, but uneven p orbitals, which aren't counted, often outweigh it.", "Where the asymmetry is near 1, Vzz's sign and axis say little.", "The remaining notes are on the crystal's structure and ground state.", "The electrons with a U may settle in several states, and this is the lowest that a search found in this cell."]}, "run_times": {"this_property": ["r²SCAN+U single point with electric field gradients (24 atoms, 120 k-points, spin-polarised): 86 s on 16 vCPUs (AMD EPYC).", "r²SCAN+U single point (24 atoms, 120 k-points, spin-polarised): 91 s on 16 vCPUs (AMD EPYC).", "Together these used 47 vCPU-minutes."]}}